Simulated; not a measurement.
{"material": "amorphous SiO₂/largely crystalline HfO₂ with an oxide layer of 50% Al and 50% In", "family": "dipole layers between amorphous silica and largely crystalline hafnia", "design": {"dopant": "Al", "codopant": "In", "share": 50}, "added_cations_1e14_per_cm2": {"Al": 3.63, "In": 3.63}, "method": "Learned potentials made this structure. NEP89 quenched the two films, and PET-MAD relaxed them, and then, with every mass set to 25 u, melted the middle of the stack at 5000 K, held it at 3200 K for 4.5 ps, cooled it to 1400 K in 9 ps and then to 100 K, and relaxed it. r²SCAN at 500 eV (PAW, Γ point, dipole correction) then relaxed it for up to 12 steps, towards 0.12 eV/Å. Atoms tagged 0 stayed where the potentials put them, and those tagged 2 moved as one body. The undoped stacks' and crystalline oxides' values were calculated beforehand in the DFT code, with the same PAW files. A threshold shift is the vacuum step of a blank, which is the same stack with a layer of HfO₂, less this stack's.", "check_against_measurements": "This method missed its check: for six elements, differences between mean shifts were 0.32 V off, where 0.25 was allowed and predicting no change gives 0.44. That supports a large change's direction, and not its size. The other quantities are unchecked. Measured with Al alone, in other stacks: +40 mV for each 10¹⁴/cm² (Suarez-Segovia et al., IEEE Electron Device Letters), and +0.12 V for 0.56 nm of its oxide (Zheng et al., IEEE Transactions on Electron Devices, 2022). No measured shift was compared for In.", "limits": "There is no silicon channel, gate metal or fixed charge, and the layer was put at the interface by hand. The potentials have no explicit long-range electrostatics. PET-MAD's energies favour large dipoles more than r²SCAN's do, so it probably exaggerates differences between layers. The slab's free faces can set its gap. The melt's height is fixed by an assumed volume for each oxide, which the added thickness mostly repeats.", "note": "This is one small glass. Its step scatters from glass to glass by 0.6 to 1.2 V, depending on the layer, so only the mean of many is a prediction. A state's shares are as the DFT code divides it among the atoms, and another division would give other shares.", "zero_of_the_shifts": "The blank only adds HfO₂ to HfO₂, which should shift nothing, yet its vacuum step lies 0.26 ± 0.05 V from that of the stack with no layer, for an unknown cause. So the zero of these shifts is unsure by about that much, and those from the blank were mostly more negative than the measured ones.", "threshold_shift_of_all_cells_V": {"mean": 0.037, "standard_error": 0.075, "cells": 128, "mean_from_the_stack_with_no_layer": 0.302}, "r2SCAN": {"vacuum_step_hafnia_less_silica_eV": -2.15, "slab_gap_eV": 3.598, "highest_filled_state_shares": {"Si": 0.02, "O": 0.95, "Hf": 0.02, "In": 0.01, "Al": 0.01}, "lowest_empty_state_shares": {"Si": 0.02, "O": 0.56, "Hf": 0.06, "In": 0.34, "Al": 0.02}, "threshold_shift_V": -0.252, "largest_force_left_eV_per_angstrom": 0.11, "dopants": {"Al": {"effective_coordination_number": 3.88, "oxygen_bond_angstrom": 1.772, "share_of_its_oxygens_on_Si": 0.47, "share_of_its_oxygens_on_Hf": 0.47}, "In": {"effective_coordination_number": 4.16, "oxygen_bond_angstrom": 2.085, "share_of_its_oxygens_on_Si": 0.44, "share_of_its_oxygens_on_Hf": 0.62}}, "Si_O_Si_bridges": 40, "oxygens_on_one_Si": 16, "O_O_bonds": 0}, "structure_from_the_learned_potentials": {"cell_angstrom": [10.5, 10.5, 29.0], "elements": "Si O O O O O Si Si Si O O Si O O O O Si O Si O O Si Si O O O Si O O Si O O Si Si O Si O Si O O Si Si Si O O O O O Si O O O O O O O O O Si O O O Si O Si O Si O O O Si O Hf Hf Hf O O O O O O O O O O O O Hf Hf Hf O O Hf Hf Hf O Hf Hf O Hf Hf O O O O O Hf O O O Hf Hf O Hf O O O Hf O Hf O O O O O O O O Hf O O O O O O Hf Hf Hf O Hf O O O O In O In Al O O In O Al O O O O Al O In O Al O O", "tags": "11100010111010010101100000010100011110001100100101010010101101101001010122221122211221111112112221212121112211112111221221111222221221212221112211111111111111111111", "positions_angstrom": [[8.633, 6.443, 11.255], [8.918, 5.399, 10.05], [4.138, 10.313, 9.773], [1.648, 9.165, 5.746], [3.771, 7.743, 5.368], [7.476, 1.032, 6.009], [3.892, 4.405, 15.76], [8.667, 5.42, 8.422], [7.18, 3.866, 14.908], [1.336, 2.14, 11.54], [5.813, 4.139, 11.077], [5.131, 8.196, 6.155], [0.212, 0.312, 13.014], [7.151, 5.95, 8.302], [3.136, 3.356, 7.311], [8.702, 8.014, 10.795], [9.757, 3.975, 6.4], [6.778, 4.674, 13.587], [4.71, 3.02, 7.283], [3.766, 2.612, 11.068], [1.972, 4.056, 9.671], [0.182, 9.459, 6.362], [2.316, 7.725, 6.064], [6.136, 0.165, 8.031], [9.752, 8.157, 6.025], [8.655, 4.036, 7.588], [6.038, 0.501, 6.472], [0.484, 2.791, 15.28], [9.465, 2.635, 5.594], [2.331, 3.345, 11.136], [4.958, 1.707, 6.345], [1.26, 6.576, 5.645], [10.224, 6.617, 6.21], [3.443, 9.24, 10.774], [8.677, 3.204, 14.713], [5.252, 2.781, 10.439], [6.213, 2.632, 15.318], [5.891, 5.716, 7.313], [1.317, 1.88, 8.613], [0.708, 3.971, 7.117], [5.736, 0.066, 9.595], [2.693, 5.655, 13.342], [0.189, 0.71, 8.772], [9.818, 6.382, 7.781], [7.855, 0.309, 14.633], [0.458, 9.828, 7.938], [9.933, 0.17, 5.646], [6.093, 1.355, 10.561], [9.016, 1.282, 6.362], [2.875, 8.488, 15.541], [6.062, 6.858, 6.139], [10.395, 0.4, 10.313], [9.345, 1.273, 7.983], [4.539, 5.926, 8.205], [3.389, 7.798, 9.97], [2.402, 7.455, 7.674], [2.073, 9.936, 11.328], [9.585, 5.311, 5.472], [0.902, 0.568, 11.594], [2.278, 4.47, 12.308], [4.741, 8.423, 7.726], [4.382, 8.88, 12.021], [6.805, 9.717, 14.161], [5.104, 2.772, 8.828], [7.197, 8.429, 11.291], [5.697, 9.625, 5.649], [1.774, 3.389, 8.182], [9.41, 6.197, 12.599], [5.662, 4.224, 6.714], [4.232, 6.136, 12.925], [3.788, 7.325, 8.481], [6.479, 9.209, 10.108], [4.464, 4.485, 23.192], [7.964, 9.737, 23.21], [6.214, 1.82, 22.095], [7.964, 0.705, 21.818], [4.142, 10.058, 19.019], [8.756, 9.353, 17.503], [6.215, 8.443, 23.58], [4.465, 3.232, 21.607], [7.967, 8.486, 21.625], [9.352, 4.148, 18.532], [0.96, 2.007, 17.904], [6.212, 5.632, 23.625], [6.21, 0.386, 23.631], [4.503, 2.031, 18.005], [6.11, 2.121, 20.019], [9.86, 4.231, 16.298], [4.704, 8.213, 19.522], [6.152, 5.766, 17.365], [5.772, 0.069, 16.736], [4.464, 0.704, 21.81], [8.076, 8.232, 19.322], [0.864, 3.538, 19.291], [4.463, 9.739, 23.207], [0.963, 0.706, 21.811], [0.964, 4.486, 23.198], [7.95, 3.15, 19.476], [4.466, 8.484, 21.624], [4.824, 1.278, 15.536], [7.962, 4.484, 23.196], [9.578, 9.676, 19.791], [2.714, 0.389, 23.628], [6.896, 6.713, 11.581], [0.102, 0.306, 16.169], [3.834, 4.488, 17.428], [2.715, 7.075, 22.104], [9.71, 3.193, 23.571], [9.774, 2.044, 19.949], [6.895, 8.403, 15.107], [4.348, 3.525, 19.391], [0.791, 8.363, 19.548], [9.717, 8.445, 23.581], [6.077, 0.661, 18.51], [2.708, 7.526, 19.926], [5.233, 10.292, 14.171], [7.964, 5.96, 21.812], [9.713, 1.823, 22.099], [9.743, 8.116, 15.034], [9.715, 7.076, 22.106], [2.716, 5.633, 23.625], [2.685, 2.122, 19.922], [6.505, 9.505, 19.464], [7.95, 1.55, 18.191], [2.633, 4.635, 19.672], [2.715, 3.193, 23.563], [0.959, 3.233, 21.614], [9.715, 0.388, 23.632], [2.714, 1.822, 22.094], [7.963, 3.233, 21.61], [4.549, 7.005, 17.931], [9.714, 5.633, 23.626], [0.965, 5.958, 21.811], [9.72, 7.123, 19.951], [0.964, 8.483, 21.624], [9.784, 0.486, 18.308], [0.964, 9.74, 23.206], [6.214, 7.075, 22.104], [6.212, 3.191, 23.564], [2.813, 0.81, 18.395], [2.776, 5.273, 14.943], [6.35, 7.098, 19.992], [4.465, 5.958, 21.807], [2.714, 8.445, 23.578], [9.547, 1.355, 14.326], [7.141, 9.243, 12.642], [2.522, 6.083, 18.008], [10.377, 6.755, 13.928], [1.035, 4.615, 17.586], [3.612, 2.911, 15.273], [3.807, 8.48, 13.844], [1.083, 7.567, 17.703], [5.8, 5.357, 12.347], [7.685, 4.718, 16.276], [1.231, 10.08, 18.595], [5.286, 5.243, 15.635], [2.827, 0.737, 16.344], [1.345, 1.636, 16.154], [7.623, 7.168, 17.498], [0.957, 8.842, 16.016], [6.249, 4.395, 18.874], [8.281, 8.269, 16.157], [10.344, 5.655, 15.24], [1.594, 6.868, 13.333]]}, "structure_after_r2SCAN": {"cell_angstrom": [10.5, 10.5, 29.0], "elements": "Si O O O O O Si Si Si O O Si O O O O Si O Si O O Si Si O O O Si O O Si O O Si Si O Si O Si O O Si Si Si O O O O O Si O O O O O O O O O Si O O O Si O Si O Si O O O Si O Hf Hf Hf O O O O O O O O O O O O Hf Hf Hf O O Hf Hf Hf O Hf Hf O Hf Hf O O O O O Hf O O O Hf Hf O Hf O O O Hf O Hf O O O O O O O O Hf O O O O O O Hf Hf Hf O Hf O O O O In O In Al O O In O Al O O O O Al O In O Al O O", "tags": "11100010111010010101100000010100011110001100100101010010101101101001010122221122211221111112112221212121112211112111221221111222221221212221112211111111111111111111", "positions_angstrom": [[8.923, 6.357, 11.171], [9.016, 5.253, 10.007], [4.288, 10.216, 9.796], [1.648, 9.165, 5.746], [3.771, 7.743, 5.368], [7.476, 1.032, 6.009], [4.439, 3.972, 15.568], [8.667, 5.42, 8.422], [7.67, 3.559, 14.682], [1.471, 2.054, 11.55], [6.0, 4.037, 11.034], [5.131, 8.196, 6.155], [0.486, 0.039, 12.928], [7.151, 5.95, 8.302], [3.136, 3.356, 7.311], [8.964, 7.885, 10.582], [9.757, 3.975, 6.4], [7.283, 4.462, 13.41], [4.71, 3.02, 7.283], [3.913, 2.505, 11.071], [2.057, 3.995, 9.697], [0.182, 9.459, 6.362], [2.316, 7.725, 6.064], [6.136, 0.165, 8.031], [9.752, 8.157, 6.025], [8.655, 4.036, 7.588], [6.038, 0.501, 6.472], [0.884, 2.301, 15.19], [9.465, 2.635, 5.594], [2.481, 3.241, 11.12], [4.958, 1.707, 6.345], [1.26, 6.576, 5.645], [10.224, 6.617, 6.21], [3.532, 9.165, 10.761], [9.166, 2.922, 14.401], [5.38, 2.704, 10.408], [6.781, 2.246, 15.061], [5.891, 5.716, 7.313], [1.317, 1.88, 8.613], [0.708, 3.971, 7.117], [5.861, -0.014, 9.598], [3.108, 5.449, 13.355], [0.189, 0.71, 8.772], [9.818, 6.382, 7.781], [8.347, -0.213, 14.739], [0.458, 9.828, 7.938], [9.933, 0.17, 5.646], [6.239, 1.295, 10.514], [9.016, 1.282, 6.362], [3.445, 8.067, 15.635], [6.062, 6.858, 6.139], [10.397, 0.421, 10.318], [9.345, 1.273, 7.983], [4.539, 5.926, 8.205], [3.453, 7.716, 9.995], [2.402, 7.455, 7.674], [2.123, 9.867, 11.078], [9.585, 5.311, 5.472], [1.026, 0.481, 11.5], [2.55, 4.358, 12.307], [4.741, 8.423, 7.726], [4.42, 8.871, 12.046], [7.254, 9.334, 14.085], [5.104, 2.772, 8.828], [7.505, 8.338, 11.149], [5.697, 9.625, 5.649], [1.774, 3.389, 8.182], [9.836, 6.121, 12.42], [5.662, 4.224, 6.714], [4.639, 5.977, 12.935], [3.788, 7.325, 8.481], [6.665, 9.131, 10.061], [5.052, 3.848, 22.944], [8.552, 9.1, 22.963], [6.801, 1.183, 21.848], [8.552, 0.068, 21.57], [4.726, 9.476, 18.75], [9.191, 8.883, 17.359], [6.803, 7.806, 23.332], [5.053, 2.595, 21.36], [8.555, 7.849, 21.377], [9.905, 3.599, 18.33], [1.554, 1.437, 17.726], [6.799, 4.995, 23.377], [6.798, -0.251, 23.384], [5.11, 1.456, 17.694], [6.678, 1.508, 19.773], [10.373, 3.829, 16.09], [5.272, 7.646, 19.29], [6.717, 5.258, 17.232], [6.322, -0.46, 16.496], [5.052, 0.067, 21.562], [8.647, 7.677, 19.108], [1.415, 2.969, 19.059], [5.051, 9.102, 22.959], [1.551, 0.069, 21.563], [1.551, 3.849, 22.95], [8.497, 2.58, 19.239], [5.054, 7.847, 21.376], [5.37, 0.932, 15.41], [8.55, 3.847, 22.948], [10.202, 9.099, 19.576], [3.302, -0.248, 23.38], [7.216, 6.638, 11.569], [0.597, -0.22, 16.03], [4.401, 3.917, 17.233], [3.303, 6.438, 21.857], [10.298, 2.556, 23.323], [10.346, 1.462, 19.714], [7.34, 7.907, 14.853], [4.91, 2.913, 19.15], [1.356, 7.777, 19.312], [10.305, 7.808, 23.333], [6.684, 0.046, 18.267], [3.281, 6.92, 19.685], [5.698, 9.921, 14.069], [8.552, 5.323, 21.564], [10.301, 1.186, 21.852], [10.203, 7.712, 14.947], [10.303, 6.439, 21.858], [3.303, 4.996, 23.378], [3.333, 1.47, 19.672], [7.058, 8.919, 19.302], [8.524, 1.013, 17.946], [3.197, 4.014, 19.455], [3.303, 2.556, 23.315], [1.547, 2.596, 21.366], [10.303, -0.249, 23.384], [3.302, 1.185, 21.846], [8.551, 2.596, 21.363], [5.081, 6.453, 17.702], [10.301, 4.996, 23.378], [1.553, 5.32, 21.564], [10.281, 6.536, 19.718], [1.552, 7.846, 21.376], [10.352, -0.056, 18.105], [1.552, 9.102, 22.959], [6.802, 6.438, 21.856], [6.8, 2.554, 23.317], [3.396, 0.217, 18.098], [3.295, 4.949, 14.918], [6.919, 6.482, 19.722], [5.053, 5.321, 21.559], [3.302, 7.808, 23.33], [9.86, 1.002, 14.255], [7.585, 9.139, 12.505], [3.072, 5.523, 17.778], [10.807, 6.453, 13.8], [1.582, 4.065, 17.372], [4.175, 2.539, 14.939], [4.261, 8.174, 13.862], [1.542, 6.924, 17.503], [6.19, 5.214, 12.3], [8.229, 4.291, 16.104], [1.832, 9.458, 18.291], [5.859, 4.764, 15.476], [3.35, 0.345, 16.048], [1.792, 1.11, 15.955], [8.136, 6.698, 17.272], [1.472, 8.308, 15.908], [6.814, 3.805, 18.67], [8.71, 7.878, 15.958], [10.875, 5.215, 14.98], [2.06, 6.705, 13.407]]}, "run_times": ["melt and quench of 2 cells with the learned potential PET-MAD, 64 runs (164 atoms): 1,983 to 5,738 s each on 4 vCPUs (AMD EPYC, Intel Xeon).", "r²SCAN relaxation, 128 runs (164 atoms): 97 to 1,461 s each on 16 vCPUs (AMD EPYC, Intel Xeon).", "HSE06 single point, 4 runs (164 atoms): 412 to 609 s each on 16 vCPUs (AMD EPYC)."]}